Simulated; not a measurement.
{"formula": "Si3N4", "space_group": "Fd-3m", "property": "sound speeds, the Debye temperature, and rough estimates of the thermal conductivity", "method": {"name": "Christoffel's equation for sound, starting from the crystal as relaxed in LDA", "program": "dft", "run_in": "LDA", "by_quantity": ["Debye temperature, longitudinal speed of sound, transverse speed of sound: LDA, from the elastic constants"], "in_general": "The elastic constants, from strained cells in the ground state's own method, give the speeds and the Debye temperature. Cahill's model gives the conductivity of a glass, and Slack's formula a rough one for the crystal, with no scattering calculated and the anharmonicity guessed from Poisson's ratio. In our test on 51 measured crystals, with r²SCAN's elastic constants, Slack's was typically off by a factor of 2.6, either way. The ground state's own program gives the stresses. Our own scripts fit the elastic constants to them, and apply the published formulas."}, "values": {"longitudinal_sound_speed_of_a_polycrystal_in_km/s": 12.84, "shear_sound_speed_of_a_polycrystal_in_km/s": 8.04, "Debye_mean_of_the_sound_speeds_in_km/s": 8.77, "highest_sound_speed_in_any_direction_in_km/s": 13.81, "lowest_sound_speed_in_any_direction_in_km/s": 6.61, "acoustic_impedance_of_a_polycrystal_in_MRayl": 52.6, "Debye_temperature_from_the_elastic_constants_in_K": 1299, "least_lattice_thermal_conductivity_at_300_K_by_Cahill's_model_in_W/(m_K)": 1.85, "lattice_thermal_conductivity_at_300_K_by_Slack's_formula_in_W/(m_K)": 116.6}, "structure": {"origin_choice": 2, "cell": {"a": 7.691}, "sites": [["Si", "8a", 0.125, 0.125, 0.125], ["Si", "16d", 0.5, 0.5, 0.5], ["N", "32e", 0.2574, 0.2574, 0.2574]], "relaxed_in": "LDA", "starting_structure": "a calculated one from the Open Quantum Materials Database"}, "notes_on_the_results": {"notes": ["Sound, from the elastic constants by the DFT code's LDA: in a polycrystal 12.84 km/s lengthwise and 8.04 in shear, from a bulk modulus of 322 GPa, a shear modulus of 265 GPa and a density of 4.10 g/cm³. Its acoustic impedance is 52.6 MRayl.", "The three waves' speeds in km/s are 11.70, 9.17 and 9.17 along a. Over all directions they range from 6.61 to 13.81.", "Debye temperature: 1299 K, from a mean speed of 8.77 km/s, which is over the single crystal's directions and weights the slowest waves most.", "Cahill's model gives 1.85 W/(m K) at 300 K for the conductivity that its lattice would have as a glass, which is roughly the least that it could have.", "Slack's formula gives 120 W/(m K) at 300 K, for 14 atoms in the primitive cell and a Grüneisen parameter of 1.20, which is only guessed from Poisson's ratio, 0.18. No scattering of phonons was calculated."]}, "run_times": {"this_calculation": ["LDA relaxation in a fixed cell for the elastic constants, 2 runs (14 atoms, 6×6×6 k-mesh): 12 s (3 steps) and 13 s (4 steps) on 4 vCPUs (AMD EPYC)."]}}